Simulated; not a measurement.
{"formula": "Cu2GaF6", "space_group": "Pnnm", "property": "band gap", "method": {"name": "HSE06, without phonons or spin–orbit coupling", "program": "dft", "known_error": "In our tests on 44 magnetic insulators of 3d metals, HSE06 missed the measured gap, mostly an edge of absorption, by 0.7 eV on average, and was usually too wide."}, "notes": ["The least direct gap is taken within one spin.", "Coordinates of k are in the reciprocal axes of the conventional cell.", "The remaining notes are on the crystal's structure and ground state.", "r²SCAN can choose the wrong magnetic order, or give one to a crystal that really has none."], "caution": "The crystal's structure or ground state is in some doubt; see the notes after the results.", "values": {"band_gap_eV": 0.46, "gap_type": "indirect", "valence_top_at": "zone-boundary point k = (0, 0.5, 0.5)", "conduction_bottom_at": "zone-boundary point k = (0.5, 0, 0.5)", "least_direct_gap_eV": 0.51, "least_direct_gap_at": "zone-boundary point k = (0, 0.5, 0.5)", "sizes_of_the_largest_moments_within_atomic_spheres_μB": {"Cu": 0.44}}, "structure": {"cell": {"a": 4.852, "b": 5.465, "c": 8.558}, "sites": [["Cu", "4e", 0, 0, 0.1898], ["Ga", "2c", 0, 0.5, 0], ["F", "4g", 0.1745, 0.1847, 0], ["F", "8h", 0.2326, 0.6299, 0.1565]], "relaxed_in": "r²SCAN", "starting_structure": "a calculated one from the Alexandria database"}, "ground_state": {"method": "r²SCAN", "program": "dft", "energy_above_hull_meV_per_atom": 73, "band_gap_eV": 0.06, "magnetic_order": "ferromagnetic", "kind_of_order_is_decided_in_this_method": false}, "notes_on_the_results": {"notes": ["Both edges belong to the minority spin.", "The remaining notes are on the crystal's structure and ground state.", "The magnetic order is undecided, since the lowest states are too close to rank with confidence."]}, "run_times": {"this_property": ["HSE06 single point with band energies, 4 runs (18 atoms, 32 k-points, spin-polarised): from 53 s (bands at 2 k-points) to 63 s (bands at 6 k-points) on 16 vCPUs (AMD EPYC), summing to 3.9 min.", "PBEsol+U single point, 2 runs (18 atoms, 18 k-points, spin-polarised): 10 s each on 4 vCPUs (AMD EPYC).", "PBEsol+U search for the lowest filling of the orbitals (18 atoms, 18 k-points, spin-polarised, light settings): 84 s on 4 vCPUs (AMD EPYC).", "HSE06 single point with band energies (18 atoms, 32 k-points, bands at 2 k-points, spin-polarised): 2.7 min on 16 vCPUs (AMD EPYC).", "Together these used 1.9 vCPU-hours."]}}